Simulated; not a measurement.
{"formula": "CaCuBi", "space_group": "P6_3/mmc", "property": "phonon-limited electrical resistivity", "method": {"name": "An attempt at harmonic phonons and their coupling to the electrons by linear response in PBEsol, with spin–orbit coupling", "program": "dft", "known_error": "In our tests on 16 heavy metals it gave 0.6 to 1.3 times the measured resistivities, and typically 0.85 times."}, "notes": ["The second relaxation and the linear response have no dispersion forces.", "The second relaxation has no spin–orbit coupling.", "It's in PBEsol since we don't run r²SCAN's linear response with spin–orbit coupling."], "caution": "The crystal's structure or ground state is in some doubt; see the notes after the results.", "values": {"resistivity_300K_microohm_cm": null}, "structure": {"cell": {"a": 4.538, "c": 8.198}, "sites": [["Ca", "2a", 0, 0, 0], ["Cu", "2c", "1/3", "2/3", 0.25], ["Bi", "2d", "1/3", "2/3", 0.75]], "relaxed_in": "r²SCAN+rVV10", "starting_structure": "a calculated one from the Materials Project"}, "ground_state": {"method": "r²SCAN+rVV10", "program": "dft", "energy_above_hull_meV_per_atom": 53, "magnetic_order": "none"}, "notes_on_the_results": {"notes": ["No value is given. In PBEsol it has an imaginary harmonic phonon, of 5.1i meV at Γ. The crystal may distort, or be held by its atoms' own motion, or the functional may be wrong. In that phonon, Cu has 91% of the atoms' mean square displacement. That displacement is 100% along c. Of the mean square motion between Cu and its nearest neighbours (Bi), nearly all is across the bonds. For the linear response, the crystal was first relaxed again in PBEsol, where its volume is 1.6% smaller.", "The remaining notes are on the crystal's structure and ground state.", "The ground state's bands, in r²SCAN+rVV10, touch or overlap only slightly, and that functional can close a real gap.", "Spin–orbit coupling takes the ground state's density of states at the Fermi level from 0.03 to 0.06 per eV per atom."]}, "run_times": {"this_property": ["PBEsol single point, 2 runs (6 atoms): 4 s (75 k-points) and 8 s (726 k-points) on 4 vCPUs (AMD EPYC).", "PBEsol relaxation (6 atoms, 320 k-points, 5 steps): 10 s on 4 vCPUs (AMD EPYC).", "PBEsol+SOC DFPT electron–phonon coupling with its ground state, Boltzmann resistivity and Eliashberg equations, stopped early after an imaginary phonon (6 atoms, 144 k-points, 18-point q-mesh): 2.5 min on 60 vCPUs (Intel Xeon).", "Together these used 2.5 vCPU-hours."]}}